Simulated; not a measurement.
{"material": "amorphous SiO₂/largely crystalline HfO₂ with an oxide layer of 75% Li and 25% Al", "family": "dipole layers between amorphous silica and largely crystalline hafnia", "design": {"dopant": "Al", "codopant": "Li", "share": 75}, "added_cations_1e14_per_cm2": {"Al": 1.81, "Li": 5.44}, "method": "Learned potentials made this structure. NEP89 quenched the two films, and PET-MAD relaxed them, and then, with every mass set to 25 u, melted the middle of the stack at 5000 K, held it at 3200 K for 4.5 ps, cooled it to 1400 K in 9 ps and then to 100 K, and relaxed it. r²SCAN at 500 eV (PAW, Γ point, dipole correction) then relaxed it for up to 12 steps, towards 0.12 eV/Å. Atoms tagged 0 stayed where the potentials put them, and those tagged 2 moved as one body. The undoped stacks' and crystalline oxides' values were calculated beforehand in the DFT code, with the same PAW files. A threshold shift is the vacuum step of a blank, which is the same stack with a layer of HfO₂, less this stack's.", "check_against_measurements": "This method missed its check: for six elements, differences between mean shifts were 0.32 V off, where 0.25 was allowed and predicting no change gives 0.44. That supports a large change's direction, and not its size. The other quantities are unchecked. Measured with Al alone, in other stacks: +40 mV for each 10¹⁴/cm² (Suarez-Segovia et al., IEEE Electron Device Letters), and +0.12 V for 0.56 nm of its oxide (Zheng et al., IEEE Transactions on Electron Devices, 2022). No measured shift was compared for Li.", "limits": "There is no silicon channel, gate metal or fixed charge, and the layer was put at the interface by hand. The potentials have no explicit long-range electrostatics. PET-MAD's energies favour large dipoles more than r²SCAN's do, so it probably exaggerates differences between layers. The slab's free faces can set its gap. The melt's height is fixed by an assumed volume for each oxide, which the added thickness mostly repeats.", "note": "This is one small glass. Its step scatters from glass to glass by 0.6 to 1.2 V, depending on the layer, so only the mean of many is a prediction. A state's shares are as the DFT code divides it among the atoms, and another division would give other shares.", "zero_of_the_shifts": "The blank only adds HfO₂ to HfO₂, which should shift nothing, yet its vacuum step lies 0.26 ± 0.05 V from that of the stack with no layer, for an unknown cause. So the zero of these shifts is unsure by about that much, and those from the blank were mostly more negative than the measured ones.", "threshold_shift_of_all_cells_V": {"mean": -0.633, "standard_error": 0.081, "cells": 126, "mean_from_the_stack_with_no_layer": -0.372}, "r2SCAN": {"vacuum_step_hafnia_less_silica_eV": 0.233, "slab_gap_eV": 3.929, "highest_filled_state_shares": {"O": 0.94, "Si": 0.01, "Hf": 0.03, "Li": 0.01, "Al": 0.0}, "lowest_empty_state_shares": {"O": 0.68, "Si": 0.27, "Hf": 0.01, "Li": 0.04, "Al": 0.0}, "threshold_shift_V": -0.686, "largest_force_left_eV_per_angstrom": 0.174, "dopants": {"Al": {"effective_coordination_number": 4.21, "oxygen_bond_angstrom": 1.789, "share_of_its_oxygens_on_Si": 0.78, "share_of_its_oxygens_on_Hf": 0.56}, "Li": {"effective_coordination_number": 2.85, "oxygen_bond_angstrom": 1.94, "share_of_its_oxygens_on_Si": 0.78, "share_of_its_oxygens_on_Hf": 0.5}}, "Si_O_Si_bridges": 35, "oxygens_on_one_Si": 27, "O_O_bonds": 0}, "structure_from_the_learned_potentials": {"cell_angstrom": [10.5, 10.5, 28.0], "elements": "O O Si Si Si O O O Si O O Si O O Si O Si O Si Si O O O O O Si O Si O O O O Si O Si Si O O Si O O O O Si O O O O O O Si O O Si O O O O O O Si O Si O Si Si O O O Si Si O O O O O O O Hf O O Hf O Hf O Hf Hf O Hf O Hf Hf O O Hf O O O Hf O O O O O O Hf O O Hf O O Hf O O Hf O Hf O Hf O Hf Hf Hf O Hf O Hf O O O Hf O O O O O O O O O Hf O O Hf Li Li O O Li Li Li O Al O Al O O Li", "tags": "11100011100110011011101000011110000000100010011110101111001111101011100022111121112122111221121122212221122111211111211112212211121212112211111211111111111111", "positions_angstrom": [[6.618, 8.888, 10.256], [10.481, 8.165, 11.388], [0.162, 5.006, 13.356], [5.177, 0.056, 6.981], [10.236, 8.836, 7.367], [8.065, 0.122, 8.68], [9.55, 2.198, 12.674], [2.943, 1.75, 10.785], [6.782, 2.572, 11.091], [1.141, 4.42, 7.76], [4.697, 5.555, 5.8], [9.583, 1.739, 11.168], [1.478, 10.205, 10.43], [2.021, 5.082, 5.396], [1.091, 3.98, 6.194], [0.885, 3.847, 14.193], [7.746, 7.889, 15.815], [6.965, 6.523, 6.944], [0.003, 9.498, 10.487], [5.01, 4.852, 9.643], [1.088, 6.263, 9.532], [5.476, 10.496, 8.544], [8.032, 6.821, 9.322], [4.266, 1.364, 6.582], [8.49, 2.088, 6.951], [3.159, 6.142, 5.926], [2.283, 10.496, 5.61], [6.71, 10.367, 9.569], [3.97, 2.69, 13.116], [0.396, 2.092, 10.139], [5.676, 3.578, 10.419], [9.384, 10.019, 6.571], [2.674, 8.983, 6.124], [4.204, 9.258, 6.701], [2.622, 1.268, 6.594], [8.585, 3.684, 6.607], [8.774, 4.814, 7.788], [2.877, 6.382, 7.513], [1.78, 1.176, 9.796], [6.706, 0.15, 6.374], [2.934, 7.616, 5.242], [1.292, 8.655, 6.956], [3.882, 10.456, 12.555], [8.154, 0.487, 7.102], [1.854, 2.555, 6.016], [9.447, 0.099, 11.077], [3.358, 4.888, 9.56], [8.696, 1.42, 15.228], [9.067, 4.806, 13.314], [9.471, 7.399, 7.174], [5.734, 2.668, 16.536], [7.084, 4.106, 6.016], [5.602, 6.287, 10.268], [3.611, 8.209, 17.588], [8.315, 2.605, 10.47], [0.668, 6.419, 14.013], [10.009, 3.853, 5.761], [5.543, 4.683, 8.164], [2.589, 7.444, 11.855], [7.68, 7.101, 11.898], [6.999, 7.267, 10.501], [6.696, 7.237, 14.733], [3.157, 1.422, 12.414], [2.164, 1.002, 8.154], [5.337, 7.039, 13.884], [2.068, 5.464, 8.576], [4.885, 9.301, 18.167], [9.167, 7.914, 15.027], [4.41, 1.808, 16.103], [8.352, 6.4, 7.806], [6.032, 5.204, 6.69], [10.206, 9.215, 8.947], [9.351, 3.211, 21.113], [1.845, 10.071, 20.494], [9.164, 1.065, 18.897], [1.476, 9.016, 14.407], [6.739, 2.996, 12.662], [5.135, 8.089, 12.65], [3.288, 8.472, 20.943], [10.229, 10.221, 16.864], [0.18, 8.394, 18.641], [3.079, 8.686, 13.299], [9.93, 8.555, 22.758], [5.877, 3.707, 19.75], [1.876, 1.476, 22.419], [3.057, 1.435, 20.756], [8.352, 0.508, 16.903], [4.978, 5.516, 19.969], [0.589, 7.592, 15.543], [4.105, 3.253, 20.909], [8.662, 1.292, 20.909], [0.302, 10.335, 18.777], [7.67, 6.931, 17.172], [6.786, 4.628, 21.654], [5.859, 10.482, 19.844], [2.558, 5.046, 18.826], [9.742, 6.905, 20.872], [7.188, 7.618, 22.684], [5.913, 6.492, 21.733], [4.406, 1.334, 19.04], [9.856, 10.046, 20.618], [1.481, 3.427, 20.62], [1.957, 8.523, 22.573], [6.741, 1.901, 20.31], [5.478, 5.522, 13.251], [0.602, 6.798, 22.333], [1.699, 6.687, 20.634], [1.806, 1.457, 18.806], [6.344, 7.689, 18.616], [2.331, 6.966, 16.873], [1.868, 4.902, 22.642], [3.29, 0.762, 17.36], [5.213, 3.889, 17.583], [8.328, 4.344, 15.708], [8.316, 3.035, 14.189], [7.357, 9.394, 16.215], [8.696, 5.115, 20.874], [6.783, 1.781, 17.352], [1.072, 3.457, 18.484], [6.418, 0.95, 10.792], [1.058, 6.694, 18.645], [2.999, 5.048, 20.934], [0.488, 3.26, 22.314], [3.95, 7.404, 14.653], [8.358, 8.414, 21.279], [9.872, 1.295, 22.601], [2.409, 2.825, 14.871], [10.321, 5.064, 19.222], [7.375, 9.323, 18.943], [7.355, 10.208, 21.277], [3.624, 5.187, 16.914], [9.892, 5.086, 22.654], [1.886, 1.352, 16.091], [5.372, 8.263, 20.496], [7.67, 4.447, 19.074], [2.884, 7.974, 19.042], [3.918, 6.638, 21.994], [4.284, 10.396, 21.181], [9.978, 3.197, 17.467], [7.414, 6.838, 20.199], [8.914, 4.886, 17.438], [6.252, 3.144, 15.05], [2.153, 3.805, 16.787], [0.664, 10.145, 22.207], [0.72, 0.25, 15.135], [9.136, 7.861, 12.845], [3.907, 4.381, 15.077], [0.621, 5.197, 11.796], [10.427, 4.362, 10.21], [4.288, 6.76, 11.548], [5.585, 9.785, 12.005], [10.405, 6.211, 16.934], [5.17, 3.834, 13.792], [4.745, 6.976, 17.374], [1.104, 6.789, 11.219], [2.829, 9.417, 16.811], [1.888, 1.403, 13.389], [7.526, 5.803, 13.146]]}, "structure_after_r2SCAN": {"cell_angstrom": [10.5, 10.5, 28.0], "elements": "O O Si Si Si O O O Si O O Si O O Si O Si O Si Si O O O O O Si O Si O O O O Si O Si Si O O Si O O O O Si O O O O O O Si O O Si O O O O O O Si O Si O Si Si O O O Si Si O O O O O O O Hf O O Hf O Hf O Hf Hf O Hf O Hf Hf O O Hf O O O Hf O O O O O O Hf O O Hf O O Hf O O Hf O Hf O Hf O Hf Hf Hf O Hf O Hf O O O Hf O O O O O O O O O Hf O O Hf Li Li O O Li Li Li O Al O Al O O Li", "tags": "11100011100110011011101000011110000000100010011110101111001111101011100022111121112122111221121122212221122111211111211112212211121212112211111211111111111111", "positions_angstrom": [[6.617, 8.839, 10.228], [10.439, 8.165, 11.375], [0.238, 5.062, 13.446], [5.177, 0.056, 6.981], [10.236, 8.836, 7.367], [8.065, 0.122, 8.68], [9.591, 2.377, 12.43], [2.974, 1.727, 10.66], [6.755, 2.531, 10.98], [1.141, 4.42, 7.76], [4.697, 5.555, 5.8], [9.546, 1.756, 10.997], [1.453, 10.21, 10.43], [2.021, 5.082, 5.396], [1.091, 3.98, 6.194], [0.899, 3.777, 14.163], [7.745, 7.884, 15.706], [6.965, 6.523, 6.944], [-0.02, 9.499, 10.491], [4.996, 4.838, 9.643], [1.068, 6.239, 9.527], [5.476, 10.496, 8.544], [8.043, 6.811, 9.321], [4.266, 1.364, 6.582], [8.49, 2.088, 6.951], [3.159, 6.142, 5.926], [2.283, 10.496, 5.61], [6.711, 10.323, 9.566], [3.979, 2.567, 12.998], [0.381, 2.086, 10.008], [5.61, 3.509, 10.349], [9.384, 10.019, 6.571], [2.674, 8.983, 6.124], [4.204, 9.258, 6.701], [2.622, 1.268, 6.594], [8.585, 3.684, 6.607], [8.774, 4.814, 7.788], [2.877, 6.382, 7.513], [1.76, 1.157, 9.754], [6.706, 0.15, 6.374], [2.934, 7.616, 5.242], [1.292, 8.655, 6.956], [3.886, 10.38, 12.447], [8.154, 0.487, 7.102], [1.854, 2.555, 6.016], [9.42, 0.118, 11.034], [3.347, 4.888, 9.542], [8.864, 1.355, 14.884], [9.134, 4.855, 13.352], [9.471, 7.399, 7.174], [5.739, 2.318, 16.335], [7.084, 4.106, 6.016], [5.616, 6.261, 10.253], [3.473, 7.795, 17.349], [8.246, 2.543, 10.279], [0.743, 6.443, 14.121], [10.009, 3.853, 5.761], [5.543, 4.683, 8.164], [2.568, 7.524, 11.693], [7.714, 7.06, 11.914], [7.025, 7.221, 10.525], [6.668, 7.353, 14.588], [3.17, 1.337, 12.263], [2.164, 1.002, 8.154], [5.31, 7.0, 13.772], [2.068, 5.464, 8.576], [4.67, 8.976, 17.809], [9.178, 7.811, 14.959], [4.501, 1.348, 15.938], [8.352, 6.4, 7.806], [6.032, 5.204, 6.69], [10.206, 9.215, 8.947], [9.272, 2.772, 20.888], [1.766, 9.633, 20.269], [9.246, 0.731, 18.696], [1.384, 8.956, 14.235], [6.763, 2.992, 12.528], [5.107, 7.994, 12.49], [3.208, 8.033, 20.717], [10.297, 9.93, 16.596], [0.209, 7.997, 18.17], [3.018, 8.646, 13.226], [9.85, 8.116, 22.532], [5.815, 3.257, 19.52], [1.796, 1.038, 22.194], [2.977, 0.996, 20.531], [8.558, 0.542, 16.619], [4.908, 5.087, 19.714], [0.574, 7.725, 15.683], [4.025, 2.815, 20.684], [8.583, 0.854, 20.683], [0.309, 9.916, 18.56], [7.614, 6.811, 16.967], [6.707, 4.189, 21.428], [5.79, 10.06, 19.637], [2.442, 4.609, 18.644], [9.662, 6.466, 20.646], [7.109, 7.179, 22.459], [5.834, 6.053, 21.507], [4.359, 0.941, 18.818], [9.777, 9.608, 20.392], [1.401, 2.988, 20.394], [1.877, 8.084, 22.348], [6.687, 1.462, 20.084], [5.525, 5.432, 13.335], [0.523, 6.359, 22.107], [1.62, 6.248, 20.409], [1.766, 1.024, 18.551], [6.242, 7.209, 18.435], [2.294, 6.558, 16.693], [1.789, 4.464, 22.417], [3.29, 0.314, 17.122], [5.146, 3.483, 17.407], [8.101, 4.236, 15.549], [8.325, 3.018, 13.99], [7.487, 9.426, 16.088], [8.616, 4.676, 20.648], [6.885, 1.588, 17.174], [0.951, 2.988, 18.25], [6.405, 0.898, 10.787], [0.989, 6.228, 18.428], [2.92, 4.609, 20.708], [0.408, 2.821, 22.088], [3.951, 7.445, 14.574], [8.279, 7.976, 21.054], [9.792, 0.856, 22.376], [2.381, 2.617, 14.7], [10.249, 4.602, 19.004], [7.207, 8.865, 18.767], [7.276, 9.769, 21.052], [3.58, 4.793, 16.842], [9.813, 4.647, 22.429], [1.97, 1.002, 15.79], [5.293, 7.824, 20.27], [7.592, 4.07, 18.844], [2.84, 7.501, 18.845], [3.838, 6.2, 21.769], [4.204, 9.957, 20.955], [9.852, 2.806, 17.152], [7.341, 6.392, 19.988], [8.863, 4.58, 17.234], [6.22, 2.846, 14.868], [2.104, 3.392, 16.643], [0.584, 9.706, 21.982], [0.674, 0.188, 14.698], [9.219, 7.762, 12.917], [3.88, 4.128, 14.986], [0.705, 5.238, 11.871], [10.623, 4.262, 10.406], [4.228, 7.255, 11.053], [5.634, 9.749, 12.076], [10.332, 5.885, 16.751], [5.17, 3.719, 13.713], [4.669, 6.583, 17.181], [1.075, 6.802, 11.2], [2.479, 8.982, 16.715], [1.821, 1.32, 13.129], [7.57, 5.865, 13.318]]}, "run_times": ["melt and quench of 2 cells with the learned potential PET-MAD, 64 runs (158 atoms): 1,994 to 8,509 s each on 4 vCPUs (AMD EPYC, Intel Xeon).", "r²SCAN relaxation, 126 runs (158 atoms): 89 to 1,089 s each on 16 vCPUs (AMD EPYC, Intel Xeon).", "HSE06 single point, 4 runs (158 atoms): 384 to 628 s each on 16 vCPUs (AMD EPYC, Intel Xeon)."]}